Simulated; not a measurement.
{"formula": "Sr3FeScO6", "space_group": "R-3c", "property": "infrared spectrum", "method": {"name": "r²SCAN+U (U = 2.5 eV on Fe), from the harmonic vibrations at Γ and the Born charges, with those charges from Berry phases, and with the electronic permittivity in HSE06", "program": "dft", "known_error": "In our tests of r²SCAN on 200 measured infrared and Raman lines of 41 crystals, half of the frequencies were within 1.6% and nine in ten within 7%, soft ones worst, but no intensity was compared with a measurement; none of those tests was on a magnet."}, "notes": ["In our tests HSE06's electronic permittivity was 5% below the measured one in MnO, and 7 to 25% below PBEsol+U's in four oxides.", "By symmetry, the optical modes are 4A1g + 10Eg, seen in Raman spectra alone; 6A2u + 11Eu, seen in infrared spectra alone; and 5A1u + 6A2g, seen in neither.", "Only a few kinds of bond are examined in naming a mode's motion, so it may also stretch others.", "The magnetic order has less symmetry than the atoms, and the modes are averaged over its domains, so any splitting that it causes is left out.", "The lines are at their harmonic, transverse frequencies. Stability away from Γ wasn't calculated. Intensities are areas, averaged over directions and for a mole of the formula as it's written. A relative one has the largest as 100, and is null where symmetry forbids the line. Brackets give the direction of the field that is absorbed. Only the main shares of the kinetic energy are given.", "The remaining notes are on the crystal's structure and ground state.", "In our tests on oxides, the gap in r²SCAN with a U missed measured ones by 0.5 eV on average, and was about as often too wide as too narrow.", "r²SCAN+U can choose the wrong magnetic order, or give one to a crystal that really has none."], "structure": {"cell": {"a": 9.741, "c": 10.996}, "sites": [["Sr", "18e", 0.3661, 0, 0.25], ["Fe", "6b", 0, 0, 0], ["Sc", "6a", 0, 0, 0.25], ["O", "36f", 0.02, 0.1714, 0.3828]], "relaxed_in": "r²SCAN+U (U = 2.5 eV on Fe)", "starting_structure": "a guess, made by putting other elements into another crystal's structure, and relaxing or resizing it with learned potentials"}, "values": {"infrared_active_lines": 17, "strongest_line_cm-1": 249, "its_intensity_km_per_mol": 3571, "total_intensity_km_per_mol": 8602, "highest_polar_longitudinal_frequency_cm-1": 611, "lines": [{"frequency_cm-1": 113, "symmetry": "A2g", "relative_intensity": null, "raman_active": false, "kinetic_energy": "Sr 98%"}, {"frequency_cm-1": 120, "symmetry": "Eg", "relative_intensity": null, "raman_active": true, "kinetic_energy": "Sr 92%"}, {"frequency_cm-1": 122, "symmetry": "Eu (⊥ c)", "relative_intensity": 0, "raman_active": false, "kinetic_energy": "Sr 91%"}, {"frequency_cm-1": 123, "symmetry": "A2u (∥ c)", "relative_intensity": 0, "raman_active": false, "kinetic_energy": "Sr 90%"}, {"frequency_cm-1": 130, "symmetry": "A1g", "relative_intensity": null, "raman_active": true, "kinetic_energy": "Sr 100%"}, {"frequency_cm-1": 135, "symmetry": "A2u (∥ c)", "relative_intensity": 0, "raman_active": false, "kinetic_energy": "Sr 44%, Fe 26%, Sc 24%"}, {"frequency_cm-1": 139, "symmetry": "Eu (⊥ c)", "relative_intensity": 1, "raman_active": false, "kinetic_energy": "Sr 70%, Fe 21%"}, {"frequency_cm-1": 146, "symmetry": "Eg", "relative_intensity": null, "raman_active": true, "kinetic_energy": "Sr 89%"}, {"frequency_cm-1": 160, "symmetry": "A2g", "relative_intensity": null, "raman_active": false, "kinetic_energy": "Sr 92%"}, {"frequency_cm-1": 163, "symmetry": "Eg", "relative_intensity": null, "raman_active": true, "kinetic_energy": "Sr 63%, Sc 19%, O 18%"}, {"frequency_cm-1": 169, "symmetry": "A1u", "relative_intensity": null, "raman_active": false, "kinetic_energy": "Sr 91%"}, {"frequency_cm-1": 187, "symmetry": "Eu (⊥ c)", "relative_intensity": 21, "raman_active": false, "kinetic_energy": "O 38%, Fe 26%, Sr 18%"}, {"frequency_cm-1": 190, "symmetry": "A2u (∥ c)", "relative_intensity": 3, "raman_active": false, "kinetic_energy": "O 94%"}, {"frequency_cm-1": 199, "symmetry": "Eu (⊥ c)", "relative_intensity": 24, "raman_active": false, "kinetic_energy": "O 34%, Sr 33%, Fe 30%"}, {"frequency_cm-1": 208, "symmetry": "A2g", "relative_intensity": null, "raman_active": false, "kinetic_energy": "O 92%"}, {"frequency_cm-1": 208, "symmetry": "A1g", "relative_intensity": null, "raman_active": true, "kinetic_energy": "O 100%"}, {"frequency_cm-1": 214, "symmetry": "Eg", "relative_intensity": null, "raman_active": true, "kinetic_energy": "Sr 44%, O 43%"}, {"frequency_cm-1": 226, "symmetry": "Eu (⊥ c)", "relative_intensity": 0, "raman_active": false, "kinetic_energy": "Fe 49%, Sc 25%, Sr 22%"}, {"frequency_cm-1": 230, "symmetry": "A1u", "relative_intensity": null, "raman_active": false, "kinetic_energy": "O 95%"}, {"frequency_cm-1": 249, "symmetry": "A2u (∥ c)", "relative_intensity": 100, "raman_active": false, "kinetic_energy": "O 75%", "motion": "stretches Sc–O"}, {"frequency_cm-1": 250, "symmetry": "Eg", "relative_intensity": null, "raman_active": true, "kinetic_energy": "O 89%"}, {"frequency_cm-1": 290, "symmetry": "A1u", "relative_intensity": null, "raman_active": false, "kinetic_energy": "Fe 76%, O 19%"}, {"frequency_cm-1": 294, "symmetry": "Eu (⊥ c)", "relative_intensity": 0, "raman_active": false, "kinetic_energy": "O 84%"}, {"frequency_cm-1": 305, "symmetry": "A2g", "relative_intensity": null, "raman_active": false, "kinetic_energy": "Sc 57%, O 40%"}, {"frequency_cm-1": 333, "symmetry": "Eg", "relative_intensity": null, "raman_active": true, "kinetic_energy": "O 58%, Sc 40%", "motion": "stretches Sc–O"}, {"frequency_cm-1": 341, "symmetry": "Eu (⊥ c)", "relative_intensity": 0, "raman_active": false, "kinetic_energy": "O 87%"}, {"frequency_cm-1": 351, "symmetry": "Eg", "relative_intensity": null, "raman_active": true, "kinetic_energy": "O 99%"}, {"frequency_cm-1": 378, "symmetry": "Eu (⊥ c)", "relative_intensity": 2, "raman_active": false, "kinetic_energy": "O 87%"}, {"frequency_cm-1": 391, "symmetry": "Eu (⊥ c)", "relative_intensity": 65, "raman_active": false, "kinetic_energy": "O 50%, Sc 33%, Fe 16%", "motion": "stretches Sc–O"}, {"frequency_cm-1": 400, "symmetry": "Eg", "relative_intensity": null, "raman_active": true, "kinetic_energy": "O 98%"}, {"frequency_cm-1": 410, "symmetry": "A2g", "relative_intensity": null, "raman_active": false, "kinetic_energy": "O 65%, Sc 33%", "motion": "stretches Sc–O"}, {"frequency_cm-1": 423, "symmetry": "A2u (∥ c)", "relative_intensity": 0, "raman_active": false, "kinetic_energy": "Sc 50%, Fe 44%"}, {"frequency_cm-1": 426, "symmetry": "Eu (⊥ c)", "relative_intensity": 0, "raman_active": false, "kinetic_energy": "O 96%", "motion": "stretches Fe–O"}, {"frequency_cm-1": 436, "symmetry": "Eg", "relative_intensity": null, "raman_active": true, "kinetic_energy": "O 99%", "motion": "stretches Fe–O"}, {"frequency_cm-1": 469, "symmetry": "A1u", "relative_intensity": null, "raman_active": false, "kinetic_energy": "O 81%, Fe 19%", "motion": "stretches Fe–O"}, {"frequency_cm-1": 486, "symmetry": "A2u (∥ c)", "relative_intensity": 3, "raman_active": false, "kinetic_energy": "O 95%", "motion": "stretches Fe–O"}, {"frequency_cm-1": 491, "symmetry": "Eg", "relative_intensity": null, "raman_active": true, "kinetic_energy": "O 90%", "motion": "stretches Fe–O"}, {"frequency_cm-1": 498, "symmetry": "Eu (⊥ c)", "relative_intensity": 18, "raman_active": false, "kinetic_energy": "O 93%", "motion": "stretches Fe–O"}, {"frequency_cm-1": 505, "symmetry": "A1g", "relative_intensity": null, "raman_active": true, "kinetic_energy": "O 100%", "motion": "stretches Sc–O"}, {"frequency_cm-1": 560, "symmetry": "A1u", "relative_intensity": null, "raman_active": false, "kinetic_energy": "O 99%", "motion": "stretches Sc–O"}, {"frequency_cm-1": 590, "symmetry": "A2g", "relative_intensity": null, "raman_active": false, "kinetic_energy": "O 96%", "motion": "stretches Fe–O"}, {"frequency_cm-1": 612, "symmetry": "A1g", "relative_intensity": null, "raman_active": true, "kinetic_energy": "O 100%", "motion": "stretches Fe–O"}]}, "ground_state": {"method": "r²SCAN+U", "program": "dft", "energy_above_hull_meV_per_atom": 11, "magnetic_order": "antiferromagnetic"}, "notes_on_the_results": {"notes": ["The Born charges, as means over directions and each element's atoms, are 2.54 for Sr, 3.32 for Fe, 3.38 for Sc and −2.39 for O. A line's dipole needn't follow from the mean Born charges, since their principal values run from 2.87 to 4.23 for Fe, from 2.42 to 5.30 for Sc and from −2.84 to −1.76 for O."]}, "run_times": {"this_property": ["r²SCAN+U finite-difference Γ-point phonons with their ground state (44 atoms, 3×3×3 k-mesh, spin-polarised): 22 min on 16 vCPUs (AMD EPYC).", "r²SCAN+U single point with Berry-phase polarisation, 25 runs (44 atoms, 4×4×4 k-mesh, spin-polarised): 38 s to 2.1 min each on 16 vCPUs (AMD EPYC), summing to 44 min.", "HSE06 single point (44 atoms, 2×2×2 k-mesh, spin-polarised): 59 s on 16 vCPUs (AMD EPYC).", "HSE06 DFPT permittivity and Born charges with their ground state (44 atoms, 2×2×2 k-mesh, further k-points of its own for the field's response, spin-polarised): 7.1 min on 32 vCPUs (AMD EPYC).", "Together these used 22 vCPU-hours."]}}